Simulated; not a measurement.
{"formula": "Tl2CeBr5", "space_group": "Pnma", "property": "a calculation that gave no result", "of": {"calculation": "a core-hole calculation", "settings": {"element": "Ce", "functional": "hse06"}}, "method": {"name": "a core-hole calculation in HSE06, for the crystal as relaxed in r²SCAN+U (U = 1 eV on Ce)", "program": "dft"}, "notes": ["The remaining notes are on the crystal's structure and ground state.", "In our tests on UO₂, CeO₂ and CeF₃, the gap in r²SCAN+U was about 1 to 3 eV too narrow (against the measured gaps in Chen and Kaltsoyannis, J. Phys. Chem. C 126, 11426, 2022; Lukens et al., Chemical Science, 2023; and Itoh et al., Journal of Luminescence, 2009).", "r²SCAN+U can choose the wrong magnetic order, or give one to a crystal that really has none."], "caution": "The crystal's structure or ground state is in some doubt; see the notes after the results.", "structure": {"cell": {"a": 13.401, "b": 9.298, "c": 8.525}, "sites": [["Tl", "8d", 0.1704, 0.0071, 0.0609], ["Ce", "4c", 0.0057, 0.25, 0.5749], ["Br", "4c", 0.0052, 0.25, 0.9298], ["Br", "4c", 0.1876, 0.25, 0.381], ["Br", "4c", 0.2912, 0.25, 0.8412], ["Br", "8d", 0.0746, 0.5453, 0.6723]], "relaxed_in": "r²SCAN+U (U = 1 eV on Ce)", "starting_structure": "a calculated one from the Alexandria database"}, "ground_state": {"method": "r²SCAN+U", "program": "dft", "energy_above_hull_meV_per_atom": 0, "magnetic_order": "ferromagnetic", "kind_of_order_is_decided_in_this_method": false}, "notes_on_the_results": {"notes": ["The electrons did not reach self-consistency.", "The remaining notes are on the crystal's structure and ground state.", "The magnetic order is undecided, since the lowest states are too close to rank with confidence.", "The gap depends on the order: in r²SCAN+U and on the same k-points, another state, with opposed spins and no net moment, has a gap that is 0.07 eV wider."]}, "run_times": {"this_calculation": ["HSE06 single point (32 atoms, 8 k-points, spin-polarised): 28 min on 16 vCPUs (Intel Xeon).", "PBEsol+U DFPT permittivity and Born charges with their ground state (32 atoms, 24 k-points, 144-point k-mesh for the field's response in a reduced basis, spin-polarised): 15 min on 32 vCPUs (Intel Xeon).", "pydefect, image-charge correction: 2 s on 4 vCPUs (AMD EPYC).", "HSE06 ΔSCF core-level binding energy from a ground state and a core-hole run, with its SCF unconverged (64 atoms, 4 k-points, spin-polarised): 5.1 min on 32 vCPUs (AMD EPYC).", "Together these used 18 vCPU-hours."]}}